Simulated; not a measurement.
{"series": "Responses to fields and strains: HfO2 with n C on anion sites and n anion vacancies, in a cell of 32 formula units, stress-free", "what_changes": "the number n", "about": "These values are gathered from the members' own records, and the series may have further members that aren't given here. A pair of members is compared in the methods that have both. The methods disagree on it if two put it in opposite orders, each by more than any stated margin, and it's otherwise too close to tell if one is within that margin. Signs are counted likewise. A percentage is null where the mean size is within the margin. Agreement between methods doesn't show that they're right.", "quantities": [{"quantity": "the polar phase's mean static permittivity", "methods_and_checks": ["DFT, for one domain at 0 K, from structures that the learned potential PET-MAD proposed. Each functional has its own relaxations. Against measurements, the static permittivity of stress-free cells in r²SCAN+rVV10 had errors of −31 to +145% (8 values) in HfO2 and its alloys and −11 to +27% (6 values) in ZrO2 and its alloys."], "members": [{"member": "n = 0 (Hf32O64)", "r²SCAN+rVV10": 20.9, "r²SCAN": 21.6, "PBEsol": 22.3, "LDA": 21.1, "HSE06": 20.8}, {"member": "n = 1 (Hf32CO62)", "r²SCAN+rVV10": 22.2, "r²SCAN": 22.9, "PBEsol": 23.7, "LDA": 22.5, "HSE06": 22.0}, {"member": "n = 2 (Hf32C2O60)", "r²SCAN+rVV10": 22.5, "r²SCAN": 23.2, "PBEsol": 24.0, "LDA": 22.9, "HSE06": 22.3}], "agreement": {"margin": 0.2, "all methods": {"on_each_member's_sign": {"agree": 3, "disagree": 0}, "on_each_pair's_order": {"agree": 3, "disagree": 0}}, "r²SCAN against r²SCAN+rVV10": {"on_each_member's_sign": {"agree": 3, "disagree": 0}, "on_each_pair's_order": {"agree": 3, "disagree": 0}, "mean_difference": 0.7, "mean_absolute_difference_as_percent_of_the_mean_size": 3.2, "mean_absolute_difference_in_changes_between_members_as_percent_of_their_mean_size": 0.0}, "PBEsol against r²SCAN+rVV10": {"on_each_member's_sign": {"agree": 3, "disagree": 0}, "on_each_pair's_order": {"agree": 3, "disagree": 0}, "mean_difference": 1.47, "mean_absolute_difference_as_percent_of_the_mean_size": 6.7, "mean_absolute_difference_in_changes_between_members_as_percent_of_their_mean_size": 6.2}, "LDA against r²SCAN+rVV10": {"on_each_member's_sign": {"agree": 3, "disagree": 0}, "on_each_pair's_order": {"agree": 3, "disagree": 0}, "mean_difference": 0.3, "mean_absolute_difference_as_percent_of_the_mean_size": 1.4, "mean_absolute_difference_in_changes_between_members_as_percent_of_their_mean_size": 12.5}, "HSE06 against r²SCAN+rVV10": {"on_each_member's_sign": {"agree": 3, "disagree": 0}, "on_each_pair's_order": {"agree": 3, "disagree": 0}, "mean_difference": -0.167, "mean_absolute_difference_as_percent_of_the_mean_size": 0.8, "mean_absolute_difference_in_changes_between_members_as_percent_of_their_mean_size": 6.3}}}, {"quantity": "the polar phase's e33, in C/m²", "methods_and_checks": ["DFT, for one domain at 0 K, from structures that the learned potential PET-MAD proposed. Each functional has its own relaxations. Signs are for an axis along the polarisation, as counted from the fluorite structure. This quantity wasn't checked against measurements in HfO2 or ZrO2."], "members": [{"member": "n = 0 (Hf32O64)", "r²SCAN+rVV10": -1.4, "r²SCAN": -1.27, "PBEsol": -1.34, "LDA": -1.47, "HSE06": -1.3}, {"member": "n = 1 (Hf32CO62)", "r²SCAN+rVV10": -1.09, "r²SCAN": -0.98, "PBEsol": -1.04, "LDA": -1.15, "HSE06": -1.0}, {"member": "n = 2 (Hf32C2O60)", "r²SCAN": -1.13, "PBEsol": -1.25, "LDA": -1.43, "HSE06": -1.14}]}, {"quantity": "the polar phase's d33 with its plane clamped, in pm/V", "methods_and_checks": ["DFT, for one domain at 0 K, from structures that the learned potential PET-MAD proposed. Each functional has its own relaxations. Signs are for an axis along the polarisation, as counted from the fluorite structure. This quantity wasn't checked against measurements in HfO2 or ZrO2."], "members": [{"member": "n = 0 (Hf32O64)", "r²SCAN+rVV10": -3.42, "r²SCAN": -3.1, "PBEsol": -3.42, "LDA": -3.64, "HSE06": -3.11}, {"member": "n = 1 (Hf32CO62)", "r²SCAN+rVV10": -2.56, "r²SCAN": -2.33, "PBEsol": -2.57, "LDA": -2.73, "HSE06": -2.33}, {"member": "n = 2 (Hf32C2O60)", "r²SCAN": -2.77, "PBEsol": -3.28, "LDA": -3.62, "HSE06": -2.75}]}, {"quantity": "the tetragonal phase's mean static permittivity", "methods_and_checks": ["DFT, for one domain at 0 K, from structures that the learned potential PET-MAD proposed. Each functional has its own relaxations. Against measurements, the static permittivity of stress-free cells in r²SCAN+rVV10 had errors of −31 to +145% (8 values) in HfO2 and its alloys and −11 to +27% (6 values) in ZrO2 and its alloys."], "members": [{"member": "n = 0 (Hf32O64)", "r²SCAN+rVV10": 79.6, "r²SCAN": 122.1, "PBEsol": 85.4, "LDA": 56.2, "HSE06": 81.3}, {"member": "n = 1 (Hf32CO62)", "note": "In r²SCAN+rVV10, r²SCAN, PBEsol and HSE06 the tetragonal cell has distorted with the cell's own period, and only 25 to 64% of the Hf and Zr that could have eight bonds keep them. That can halve its permittivity. The other methods are in a less distorted form. In r²SCAN+rVV10 the tetragonal cell would deform if it were wholly free, so its permittivity is only that of a held cell. The other methods weren't tested for that. The tetragonal phase's atoms moved further after its cell was relaxed, which leaves a stress of 2.0 GPa in r²SCAN+rVV10.", "PBEsol": 45.4, "LDA": 53.8, "HSE06": 39.9}, {"member": "n = 2 (Hf32C2O60)", "note": "In every method the tetragonal cell has distorted with the cell's own period, and only 50 to 54% of the Hf and Zr that could have eight bonds keep them. That can halve its permittivity.", "r²SCAN+rVV10": 37.7, "r²SCAN": 38.6, "PBEsol": 44.2, "LDA": 55.4, "HSE06": 40.9}]}, {"quantity": "the monoclinic phase's mean static permittivity", "methods_and_checks": ["DFT, for one domain at 0 K, from structures that the learned potential PET-MAD proposed. Each functional has its own relaxations. Against measurements, the static permittivity of stress-free cells in r²SCAN+rVV10 had errors of −31 to +145% (8 values) in HfO2 and its alloys and −11 to +27% (6 values) in ZrO2 and its alloys."], "members": [{"member": "n = 0 (Hf32O64)", "r²SCAN+rVV10": 17.3, "r²SCAN": 17.6, "PBEsol": 18.2, "LDA": 17.5, "HSE06": 17.0}, {"member": "n = 1 (Hf32CO62)", "r²SCAN+rVV10": 17.3, "r²SCAN": 17.7, "PBEsol": 18.2, "LDA": 17.4, "HSE06": 17.0}, {"member": "n = 2 (Hf32C2O60)", "r²SCAN+rVV10": 17.2, "r²SCAN": 17.6, "PBEsol": 18.1, "LDA": 17.3, "HSE06": 16.9}], "agreement": {"margin": 0.2, "all methods": {"on_each_member's_sign": {"agree": 3, "disagree": 0}, "on_each_pair's_order": {"agree": 0, "disagree": 0, "too_close_to_tell": 3}}, "r²SCAN against r²SCAN+rVV10": {"on_each_member's_sign": {"agree": 3, "disagree": 0}, "on_each_pair's_order": {"agree": 0, "disagree": 0, "too_close_to_tell": 3}, "mean_difference": 0.367, "mean_absolute_difference_as_percent_of_the_mean_size": 2.1, "mean_absolute_difference_in_changes_between_members_as_percent_of_their_mean_size": null}, "PBEsol against r²SCAN+rVV10": {"on_each_member's_sign": {"agree": 3, "disagree": 0}, "on_each_pair's_order": {"agree": 0, "disagree": 0, "too_close_to_tell": 3}, "mean_difference": 0.9, "mean_absolute_difference_as_percent_of_the_mean_size": 5.2, "mean_absolute_difference_in_changes_between_members_as_percent_of_their_mean_size": null}, "LDA against r²SCAN+rVV10": {"on_each_member's_sign": {"agree": 3, "disagree": 0}, "on_each_pair's_order": {"agree": 0, "disagree": 0, "too_close_to_tell": 3}, "mean_difference": 0.133, "mean_absolute_difference_as_percent_of_the_mean_size": 0.8, "mean_absolute_difference_in_changes_between_members_as_percent_of_their_mean_size": null}, "HSE06 against r²SCAN+rVV10": {"on_each_member's_sign": {"agree": 3, "disagree": 0}, "on_each_pair's_order": {"agree": 0, "disagree": 0, "too_close_to_tell": 3}, "mean_difference": -0.3, "mean_absolute_difference_as_percent_of_the_mean_size": 1.7, "mean_absolute_difference_in_changes_between_members_as_percent_of_their_mean_size": null}}}]}